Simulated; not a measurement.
{"formula": "FeIr5", "space_group": "P2/m", "property": "magnetic ground state among collinear orders", "method": {"name": "r²SCAN", "program": "dft", "known_error": "On metals of V to Ni other than oxides and halides in our tests, it told rightly whether a magnet has a net moment or is an antiferromagnet in 82 of 96, made strong magnets' net moments 14% too large on average, and gave moments to 13 of 22 that have no magnetic order. Its competing phases and elements may have used one too. Put on one zero, their energies agreed within 0.13 meV per atom in nine of ten, but about one magnetic run in fifty ended in another state."}, "notes": ["The moments are spins alone, and a site's is that within a sphere whose radius is about 0.4 of its atom's shortest bond.", "A label such as Ir3 counts that element's sites, in the structure's order.", "The values with spin–orbit coupling rest on a further run, with no atom moved and the spins started along c. All the others leave it out.", "r²SCAN puts the magnetic metals Cr, Fe and Co too low in energy beside many of their compounds, so one that has been made can seem unstable, most of all where that element is among its competing phases.", "r²SCAN can give a metal moments that are too large, or that the real one lacks, and can choose the wrong order."], "caution": "Some of these results are doubtful; see the notes after them.", "values": {"magnetic_order": "antiferromagnetic", "kind_of_order_is_decided_in_this_method": true, "net_moment_μB_per_formula_unit": 0.0, "site_moments_μB": {"Fe": [3.24, -3.24], "Ir3": [0.12, -0.12]}, "with_spin_orbit": {"sizes_of_spin_moments_μB": {"Fe": 3.22}}, "without_it_on_the_same_k_points": {"sizes_of_spin_moments_μB": {"Fe": 3.24}}, "list_of_orders": [{"order": "the ground state's order (spins opposed in none of the Fe–Fe pairs at 2.71 Å, all at 4.68 Å and none at 6.61 Å)", "energy_meV_per_magnetic_atom": -118}, {"order": "spins opposed in none of the Fe–Fe pairs at 2.71 Å, all at 4.68 Å and all at 6.61 Å", "energy_meV_per_magnetic_atom": -115}, {"order": "spins opposed in all of the Fe–Fe pairs at 2.71 Å, none at 4.68 Å and none at 6.61 Å", "energy_meV_per_magnetic_atom": -80}, {"order": "spins opposed in all of the Fe–Fe pairs at 2.71 Å, none at 4.68 Å and all at 6.61 Å", "energy_meV_per_magnetic_atom": -65}, {"order": "parallel spins", "energy_meV_per_magnetic_atom": 0}]}, "structure": {"cell": {"a": 4.665, "b": 2.71, "c": 6.617, "beta": 90.54}, "sites": [["Fe", "1a", 0, 0, 0], ["Ir", "1e", 0.5, 0.5, 0], ["Ir", "2m", 0.3353, 0, 0.6701], ["Ir", "2n", 0.1638, 0.5, 0.3287]], "relaxed_in": "r²SCAN", "starting_structure": "a calculated one from the Alexandria database"}, "ground_state": {"method": "r²SCAN", "program": "dft", "energy_above_hull_meV_per_atom": 17}, "notes_on_the_results": {"notes": ["By their coarse meshes of k-points, the list's energies can be several meV off.", "Spins are parallel out to 2.71 Å, and opposed in all of the Fe–Fe pairs at 4.66 Å and in all at 5.39 Å. The spins form alternating (100) layers, 4.7 Å apart.", "This is the lowest state found from ten collinear starts. The list's distances and energies, per Fe, are from rougher runs with fewer k-points, on the structure relaxed from parallel spins. With the two compared states relaxed and with the full k-points, this state lies 129 meV per Fe below parallel spins. The list leaves out further states, from −32 up."]}}